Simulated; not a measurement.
{"series": "Permittivity and gap: a (hkl) superlattice of rock-salt MgO and BeO, with 3 and 1 planes of cations in turn, stress-free", "what_changes": "the layers' plane", "about": "These values are gathered from the members' own records, and the series may have further members that aren't given here. A pair of members is compared in the methods that have both. The methods disagree on it if two put it in opposite orders, each by more than any stated margin, and it's otherwise too close to tell if one is within that margin. Signs are counted likewise. A percentage is null where the mean size is within the margin. Agreement between methods doesn't show that they're right.", "quantities": [{"quantity": "1000 over the static permittivity normal to the layers", "methods_and_checks": ["DFT in VASP at 0 K, in small ordered cells, from structures that the learned potential PET-MAD proposed. Each functional has its own relaxations. Of the checks against measurements that bear on such cells, r²SCAN+rVV10 passed 2 and missed none, as the members' records say. None was of a superlattice. Measured films of about Mg₁₃Be₃O₁₆ have a permittivity of 18 (Lee and others), nearly twice MgO's, which this method misses: r²SCAN+rVV10 gives about 9.6, against MgO's 9.5."], "members": [{"member": "(001)", "note": "By formal charges, its ions' shifts give a polarisation in µC/cm² of 27.7 in r²SCAN+rVV10, 27.4 in PBEsol and 27.6 in the LDA. Its own record lists a doubt.", "r²SCAN+rVV10": 83.4, "PBEsol": 56.4, "LDA": 28.9}, {"member": "(110)", "note": "By formal charges, its ions' shifts give a polarisation in µC/cm² of 54.4 in r²SCAN+rVV10, 53.7 in PBEsol and 53.3 in the LDA.", "r²SCAN+rVV10": 123.7, "PBEsol": 117.9, "LDA": 124.1}, {"member": "(111)", "note": "Its own record lists a doubt.", "r²SCAN+rVV10": 92.1, "PBEsol": 87.6, "LDA": 95.6}], "agreement": {"margin": 0.9, "all methods": {"on_each_member's_sign": {"agree": 3, "disagree": 0}, "on_each_pair's_order": {"agree": 3, "disagree": 0}}, "PBEsol against r²SCAN+rVV10": {"on_each_member's_sign": {"agree": 3, "disagree": 0}, "on_each_pair's_order": {"agree": 3, "disagree": 0}, "mean_difference": -12.4, "mean_absolute_difference_as_percent_of_the_mean_size": 12.5, "mean_absolute_difference_in_changes_between_members_as_percent_of_their_mean_size": 55.8}, "LDA against r²SCAN+rVV10": {"on_each_member's_sign": {"agree": 3, "disagree": 0}, "on_each_pair's_order": {"agree": 3, "disagree": 0}, "mean_difference": -16.9, "mean_absolute_difference_as_percent_of_the_mean_size": 19.5, "mean_absolute_difference_in_changes_between_members_as_percent_of_their_mean_size": 143.9}}}, {"quantity": "1000 over the mean static permittivity", "methods_and_checks": ["DFT in VASP at 0 K, in small ordered cells, from structures that the learned potential PET-MAD proposed. Each functional has its own relaxations. Of the checks against measurements that bear on such cells, r²SCAN+rVV10 passed 2 and missed none, as the members' records say. None was of a superlattice. Measured films of about Mg₁₃Be₃O₁₆ have a permittivity of 18 (Lee and others), nearly twice MgO's, which this method misses: r²SCAN+rVV10 gives about 9.6, against MgO's 9.5."], "members": [{"member": "(001)", "note": "By formal charges, its ions' shifts give a polarisation in µC/cm² of 27.7 in r²SCAN+rVV10, 27.4 in PBEsol and 27.6 in the LDA. Its own record lists a doubt.", "r²SCAN+rVV10": 98.7, "PBEsol": 78.7, "LDA": 55.3}, {"member": "(110)", "note": "By formal charges, its ions' shifts give a polarisation in µC/cm² of 54.4 in r²SCAN+rVV10, 53.7 in PBEsol and 53.3 in the LDA.", "r²SCAN+rVV10": 111.0, "PBEsol": 104.8, "LDA": 110.5}, {"member": "(111)", "note": "Its own record lists a doubt.", "r²SCAN+rVV10": 92.0, "PBEsol": 86.7, "LDA": 94.3}], "agreement": {"margin": 0.8, "all methods": {"on_each_member's_sign": {"agree": 3, "disagree": 0}, "on_each_pair's_order": {"agree": 2, "disagree": 1}}, "PBEsol against r²SCAN+rVV10": {"on_each_member's_sign": {"agree": 3, "disagree": 0}, "on_each_pair's_order": {"agree": 2, "disagree": 1}, "mean_difference": -10.5, "mean_absolute_difference_as_percent_of_the_mean_size": 10.4, "mean_absolute_difference_in_changes_between_members_as_percent_of_their_mean_size": 77.4}, "LDA against r²SCAN+rVV10": {"on_each_member's_sign": {"agree": 3, "disagree": 0}, "on_each_pair's_order": {"agree": 2, "disagree": 1}, "mean_difference": -13.9, "mean_absolute_difference_as_percent_of_the_mean_size": 15.3, "mean_absolute_difference_in_changes_between_members_as_percent_of_their_mean_size": 240.5}}}, {"quantity": "the permittivity between fields of ±1 MV/cm normal to the layers", "methods_and_checks": ["DFT in VASP at 0 K, in small ordered cells, from structures that the learned potential PET-MAD proposed. Each functional has its own relaxations. For such cells it has no check against measurements."], "members": [{"member": "(001)", "note": "Its own record lists a doubt.", "r²SCAN+rVV10": 12.0, "PBEsol": 17.8, "LDA": 33.9}, {"member": "(110)", "r²SCAN+rVV10": 8.09, "PBEsol": 8.49, "LDA": 8.05}, {"member": "(111)", "note": "Its own record lists a doubt.", "r²SCAN+rVV10": 10.9, "PBEsol": 11.4, "LDA": 10.5}], "agreement": {"margin": 0.4, "all methods": {"on_each_member's_sign": {"agree": 3, "disagree": 0}, "on_each_pair's_order": {"agree": 3, "disagree": 0}}, "PBEsol against r²SCAN+rVV10": {"on_each_member's_sign": {"agree": 3, "disagree": 0}, "on_each_pair's_order": {"agree": 3, "disagree": 0}, "mean_difference": 2.23, "mean_absolute_difference_as_percent_of_the_mean_size": 21.6, "mean_absolute_difference_in_changes_between_members_as_percent_of_their_mean_size": 138.1}, "LDA against r²SCAN+rVV10": {"on_each_member's_sign": {"agree": 3, "disagree": 0}, "on_each_pair's_order": {"agree": 3, "disagree": 0}, "mean_difference": 7.15, "mean_absolute_difference_as_percent_of_the_mean_size": 72.1, "mean_absolute_difference_in_changes_between_members_as_percent_of_their_mean_size": 570.3}}}, {"quantity": "the gap, in eV", "methods_and_checks": ["DFT in VASP at 0 K, in small ordered cells, from structures that the learned potential PET-MAD proposed. Each functional has its own relaxations, but for the hybrids and any G₀W₀, which are on the r²SCAN+rVV10 structures. Of the checks against measurements that bear on such cells, HSE06 passed 1 and missed none, as the members' records say. None was of a superlattice."], "members": [{"member": "(001)", "note": "Its own record lists a doubt.", "r²SCAN+rVV10": 5.39, "PBEsol": 4.47, "LDA": 4.94, "HSE06": 6.35, "dielectric-dependent hybrid": 7.75}, {"member": "(110)", "r²SCAN+rVV10": 5.66, "PBEsol": 4.63, "LDA": 4.98, "HSE06": 6.63, "dielectric-dependent hybrid": 8.07}, {"member": "(111)", "note": "Its own record lists a doubt.", "r²SCAN+rVV10": 5.59, "PBEsol": 4.55, "LDA": 4.91, "HSE06": 6.55, "dielectric-dependent hybrid": 7.99}], "agreement": {"margin": 0.02, "all methods": {"on_each_member's_sign": {"agree": 3, "disagree": 0}, "on_each_pair's_order": {"agree": 2, "disagree": 1}}, "PBEsol against r²SCAN+rVV10": {"on_each_member's_sign": {"agree": 3, "disagree": 0}, "on_each_pair's_order": {"agree": 3, "disagree": 0}, "mean_difference": -0.997, "mean_absolute_difference_as_percent_of_the_mean_size": 18.0, "mean_absolute_difference_in_changes_between_members_as_percent_of_their_mean_size": 44.4}, "LDA against r²SCAN+rVV10": {"on_each_member's_sign": {"agree": 3, "disagree": 0}, "on_each_pair's_order": {"agree": 2, "disagree": 1}, "mean_difference": -0.603, "mean_absolute_difference_as_percent_of_the_mean_size": 10.9, "mean_absolute_difference_in_changes_between_members_as_percent_of_their_mean_size": 85.2}, "HSE06 against r²SCAN+rVV10": {"on_each_member's_sign": {"agree": 3, "disagree": 0}, "on_each_pair's_order": {"agree": 3, "disagree": 0}, "mean_difference": 0.963, "mean_absolute_difference_as_percent_of_the_mean_size": 17.4, "mean_absolute_difference_in_changes_between_members_as_percent_of_their_mean_size": 3.7}, "dielectric-dependent hybrid against r²SCAN+rVV10": {"on_each_member's_sign": {"agree": 3, "disagree": 0}, "on_each_pair's_order": {"agree": 3, "disagree": 0}, "mean_difference": 2.39, "mean_absolute_difference_as_percent_of_the_mean_size": 43.1, "mean_absolute_difference_in_changes_between_members_as_percent_of_their_mean_size": 18.5}}}]}